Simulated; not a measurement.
{"formula": "NaTlNpF6", "space_group": "P-31c", "property": "relaxed structure and formation energy", "method": {"name": "r²SCAN", "program": "dft", "known_error": "On compounds of Pa to Cm in our tests, with or without rVV10, it missed over 50 measured formation enthalpies by 0.07 to 0.08 eV per atom and 147 volumes by 2.2% on average."}, "notes": ["A learned potential took the relaxation's first steps, and DFT finished it. No distortion of lower symmetry was looked for, except any that an order of spins or orbitals brings, so the crystal may be unstable against one.", "The values with spin–orbit coupling rest on a further run, with no atom moved and the spins started along c. All the others leave it out. With Pa to Cm we haven't tested the coupling's effect on the formation energy against measurement, and it can differ much between functionals and between programs.", "The hull is built from a list of measured and predicted phases of these elements, in the same method. Most of those were relaxed by a learned potential and then loosely by DFT, which in a few left the potential's cell as it was.", "In our tests the cohesive energies of Th to Cm missed by up to 1 eV per atom.", "Without spin–orbit coupling, which lowers free atoms of Tl, Pb, Bi and Po, the cohesive energy is too high.", "The formation energy is relative to bcc Na, hcp Tl, α-Np and F₂ molecules.", "Our list of phases has no other structure of this formula, so none was compared.", "A partly filled 5f shell has several states in r²SCAN, and a calculation can end in one that is up to 0.1 eV per atom above the lowest, with another gap and another ranking of the magnetic orders.", "The moments on neptunium are the spins alone, without the orbital moment, which opposes the spin and is usually as large or larger. The real moments on neptunium, and their order, may be quite different, or they may vanish.", "Neptunium has no stable isotope, so this crystal is radioactive.", "Its gap is called direct or indirect in the zone of the magnetic cell, which is twice as large as the crystal's primitive cell and folds its bands. r²SCAN puts the filled 5f levels of neptunium too high and the empty ones too low, so the real gap may be much wider than r²SCAN's, as it was by 1.5 to 2 eV in our tests of three dioxides.", "With spin–orbit coupling a gap in r²SCAN is usually too narrow, so it needn't be nearer the real one than the gap without.", "r²SCAN can choose the wrong magnetic order, or give one to a crystal that really has none."], "caution": "Some of these results are doubtful; see the notes after them.", "structure": {"cell": {"a": 6.058, "c": 11.343}, "sites": [["Na", "2c", "1/3", "2/3", 0.25], ["Tl", "2b", 0, 0, 0], ["Np", "2d", "2/3", "1/3", 0.25], ["F", "12i", 0.017, 0.3803, 0.6471]], "relaxed_in": "r²SCAN", "before_relaxation": {"source": "a calculated one from the Alexandria database", "space_group": "P-31c", "cell": {"a": 6.167, "c": 11.326}, "sites": [["Na", "2c", "1/3", "2/3", 0.25], ["Tl", "2b", 0, 0, 0], ["Np", "2d", "2/3", "1/3", 0.25], ["F", "12i", 0.0235, 0.383, 0.6469]]}}, "values": {"formation_energy_eV_per_atom": -3.293, "energy_above_hull_meV_per_atom": 64, "cohesive_energy_eV_per_atom": 4.71, "band_gap_eV": 2.03, "gap_is_direct": true, "least_direct_gap_eV": 2.03, "density_g_per_cm3": 5.33, "volume_Å3_per_atom": 20.03, "magnetic_order": "antiferromagnetic", "kind_of_order_is_decided_in_this_method": true, "net_moment_μB_per_formula_unit": 0.0, "formation_energy_with_spin_orbit_eV_per_atom": -3.27, "band_gap_with_spin_orbit_eV": 1.92, "dimensions_of_bonding": 3, "is_polar": false, "nearest_neighbours_Å": {"Np–F": 2.17, "Na–F": 2.31, "Tl–F": 2.8}, "neighbours": {"Na": "6 F at 2.31 Å [NaF₆ octahedron, angles 75 to 97°]", "Tl": "6 F at 2.80 Å [TlF₆ octahedron]", "Np": "6 F at 2.17 Å [NpF₆ octahedron, angles 80 to 94°]", "F": "1 Np at 2.17 Å, 1 Na at 2.31 Å and 1 Tl at 2.80 Å"}, "shortest_distances_of_other_pairs_Å": {"Na–Np": 3.5}, "lowest_mixture_of_other_formulas": [{"formula": "Na2NpF6", "space_group": "Immm", "share_of_atoms": 0.5, "formation_energy_eV_per_atom": -3.605, "structure_is_from": "our own calculations"}, {"formula": "Tl2NpF6", "space_group": "Cmcm", "share_of_atoms": 0.5, "formation_energy_eV_per_atom": -3.109, "structure_is_from": "the Materials Project"}], "energy_above_that_mixture_meV_per_atom": 64}, "notes_on_the_results": {"notes": ["Through its 6 F, Na shares edges with 3 Np, and corners with 6 Tl. Through its 6 F, Tl shares corners with 6 Na and 6 Np. Through its 6 F, Np shares edges with 3 Na, and corners with 6 Tl.", "Its band edges weren't searched for again with spin–orbit coupling, so its gap with that may be too wide."]}, "run_times": {"relaxation_and_ground_state": ["The learned potential PET-OMat, first guess at the structure, which DFT may not use (18 atoms): 10 s on 4 vCPUs (Intel Xeon).", "r²SCAN single point, 5 runs (18 atoms): from 30 s (75 k-points, light settings) to 1.8 min (75 k-points, spin-polarised, light settings) on 4 vCPUs (Intel Xeon), summing to 5.3 min.", "r²SCAN single point, 10 runs (spin-polarised): from 13 s (18 atoms, 75 k-points, light settings) to 5.3 min (36 atoms, 48 k-points, light settings) on 16 vCPUs, summing to 15 min.", "r²SCAN relaxation, 5 runs (spin-polarised): from 99 s (18 atoms, 320 k-points, 2 steps) to 7.5 min (36 atoms, 16 k-points, 10 steps) on 16 vCPUs (Intel Xeon), summing to 22 min.", "r²SCAN single point with band energies, 3 runs (36 atoms, spin-polarised): from 95 s (8 k-points, bands at 10 k-points) to 16 min (54 k-points, bands at 22 k-points) on 16 vCPUs (Intel Xeon), summing to 31 min.", "r²SCAN+SOC single point with band energies (36 atoms, 8 k-points, bands at 10 k-points): 12 min on 16 vCPUs (Intel Xeon).", "Together these used 22 vCPU-hours."]}}